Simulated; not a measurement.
{"formula": "Pb3ZrTi2O9", "space_group": "Pmm2", "property": "point defect", "of": {"defect": "N on O's site", "site": ["O", "1c", 0.5, 0, 0.6529]}, "method": {"name": "HSE06 supercell at one k-point, with the atoms held where r²SCAN left them after a search in PBEsol, and corrected for its size", "program": "VASP 6.6.1, with our DFT code for the band gap and the permittivities, and pydefect 0.10.1 for the correction"}, "notes": ["Only the nearest neighbours are listed, so longer bonds may be left out.", "In such a compound of Pb and Ti, HSE06's gap may be too wide as well as too narrow, and the levels' depths err with it.", "The remaining notes are on the crystal's structure and ground state.", "The gap in r²SCAN is typically 20 to 30% too narrow, by our tests."], "caution": "Some of these results are doubtful; see the notes after them.", "structure": {"cell": {"a": 3.965, "b": 11.792, "c": 4.367}, "sites": [["Pb", "1a", 0, 0, 0], ["Pb", "2g", 0, 0.3251, 0.0011], ["Zr", "1d", 0.5, 0.5, 0.5586], ["Ti", "2h", 0.5, 0.1622, 0.5511], ["O", "1b", 0, 0.5, 0.6613], ["O", "1c", 0.5, 0, 0.6529], ["O", "1d", 0.5, 0.5, 0.1114], ["O", "2g", 0, 0.1625, 0.6438], ["O", "2h", 0.5, 0.163, 0.1517], ["O", "2h", 0.5, 0.3231, 0.6486]], "relaxed_in": "r²SCAN", "starting_structure": "a calculated one from the Materials Project"}, "values": {"host_band_gap_eV": 3.39, "stable_charges": null, "transition_levels": [{"charges": "+3/+2", "above_valence_band_eV": 0.22, "below_conduction_band_eV": 3.17}, {"charges": "+2/-1", "above_valence_band_eV": null, "below_conduction_band_eV": null}]}, "ground_state": {"method": "r²SCAN", "program": "our DFT code", "energy_above_hull_meV_per_atom": 23, "magnetic_order": "none"}, "notes_on_the_results": {"notes": ["Charges from +3 to −1 were calculated, in a supercell of 90 atoms whose images lie 9.6 Å apart. There, at one mean-value k-point, away from Γ, VASP relaxed 20 defect structures with PBEsol, and then, with r²SCAN, the best at each charge that the defect held. A relaxation stops, often at its first step in the second functional, once it is predicted to gain under 4 meV more in the first or 8 meV in the second, and that gain is counted. One that runs out of steps may have up to 50 meV left. The size correction (after Kumagai and Oba) uses a static permittivity of 18 to 131 by axis. Of three sites it is on the one that is lowest at a charge of −1, by 0.03 and 0.50 eV in PBEsol. Its other charges were started only there, and on another site its levels may differ. Of the six sites that O has, only three were calculated.", "VASP then ran HSE06 on six of the defect's structures and on the perfect cell, with the atoms held. Those are the states that were stable in r²SCAN or might become so, and the hybrid hasn't tested any other charge. The valence-band top is the perfect cell's highest level, moved by r²SCAN's step from its k-point to the true top, and the gap of 3.4 eV is HSE06's by our DFT code. These values leave out spin–orbit coupling, which narrows the ground state's gap by 0.02 eV.", "The study in r²SCAN has these doubts. The closed shell at a charge of +1 came out unstable beside a stable open one, from whose structure it wasn't started. So a lower form or spin of it may have been missed, and its energy and levels aren't settled. The hybrid ran only on its structures, so a level beside a charge of +1 isn't settled here either.", "As the Fermi level rises through the gap, the defect's charge seems to go from +3 to +2, then −1. (+3/+2) lies 0.22 eV above the valence-band top and 3.17 eV below the conduction-band bottom. (+2/−1) isn't settled, and came out 0.96 eV above the valence-band top and 2.43 eV below the conduction-band bottom. It takes more than one electron at once (negative U), and there the charge +1 lies 0.43 eV higher and 0 lies 0.30 eV higher.", "Counting from the valence-band top, the study from r²SCAN's energies, in the same gap, has (+3/+2) at 0.27 eV; (+2/−1) at 0.85 eV. Not all of that study's levels are settled.", "At a charge of −1, it has 2 Ti at 1.93 Å, where O had 2 Ti at 1.96 Å. At a charge of +2, with one unpaired electron and 82% of the atoms' spin on one N and one O, it has 1 O at 1.35 Å and 2 Ti at 2.04 to 2.14 Å, where O had 2 Ti at 1.96 Å, and one O atom has moved 1.3 Å towards the defect's site. At a charge of +3, it has 1 O at 1.27 Å and 2 Ti at 2.07 to 2.15 Å, where O had 2 Ti at 1.96 Å, and one O atom has moved 1.4 Å towards the defect's site.", "At a charge of +3, HSE06 leaves a force of 1.5 eV/Å, net of any in the perfect cell, on an atom, so that state might gain up to some tenths of an eV by relaxing.", "That near the valence-band top, and at so high a charge, (+3/+2) may not lie in the gap at all, given the error of the correction for the cell's size.", "Another form of this crystal is 2 meV per atom lower, so this one may be unstable to a distortion that this supercell can't hold."], "on_the_method": {"known_error": "Only two deep acceptors' levels were checked, which were 0.06 and 0.13 eV deeper than measured."}}, "run_times": {"this_property": ["Our DFT code, r²SCAN single point (15 atoms, 50 k-points): 11 s on 4 vCPUs (AMD EPYC).", "Our DFT code, HSE06 single point with band energies (15 atoms, 50 k-points, bands at 5 k-points): 1.9 min on 16 vCPUs (AMD EPYC).", "Our DFT code, r²SCAN single point with band energies (15 atoms, 96 k-points, bands at 4 k-points): 15 s on 4 vCPUs (AMD EPYC).", "Our DFT code, r²SCAN DFPT Γ-point phonons, permittivity and Born charges with their ground state (15 atoms, 72 k-points, further k-points of its own for the field's response): 53 s on 16 vCPUs (AMD EPYC).", "Our DFT code, r²SCAN DFPT Γ-point phonons with their ground state (15 atoms, 288 k-points): 2.2 min on 16 vCPUs (AMD EPYC).", "pydefect, finite-size charge corrections, 33 runs: 3 to 6 s each on 4 vCPUs (AMD EPYC), summing to 2.0 min.", "Its runs, timed or not, include those on the perfect crystal, and the semilocal search for the defect's structures."]}}